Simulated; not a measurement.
{"material": "amorphous SiO₂/largely crystalline HfO₂ with an oxide layer of 75% Sr and 25% Pr", "family": "dipole layers between amorphous silica and largely crystalline hafnia", "design": {"dopant": "Sr", "codopant": "Pr", "share": 25}, "added_cations_1e14_per_cm2": {"Pr": 1.81, "Sr": 5.44}, "method": "Learned potentials made this structure. NEP89 quenched the two films, and PET-MAD relaxed them, and then, with every mass set to 25 u, melted the middle of the stack at 5000 K, held it at 3200 K for 4.5 ps, cooled it to 1400 K in 9 ps and then to 100 K, and relaxed it. r²SCAN in our DFT code at 500 eV (PAW, Γ point, dipole correction) then relaxed it for up to 12 steps, towards 0.12 eV/Å. Atoms tagged 0 stayed where the potentials put them, and those tagged 2 moved as one body. The undoped stacks' and crystalline oxides' values were calculated beforehand in our DFT code, with the same PAW files. A threshold shift is the vacuum step of a blank, which is the same stack with a layer of HfO₂, less this stack's. The learned potential is poor for open 4f shells, so it melted La in place of Pr, and only the DFT relaxation tells the two apart. There Pr is trivalent, with its 4f electrons held in the core, so their levels are left out of the gap.", "check_against_measurements": "This method missed its check: for six elements, differences between mean shifts were 0.32 V off, where 0.25 was allowed and predicting no change gives 0.44. That supports a large change's direction, and not its size. The other quantities are unchecked. No measured shift was compared for Pr. Measured with Sr alone, in other stacks: the most negative of five caps of unknown dose (Kirsch et al., Applied Physics Letters, 2008), whose shifts were 0.25 to 0.6 V in size (Sivasubramani et al., VLSI Symposium 2007).", "limits": "There is no silicon channel, gate metal or fixed charge, and the layer was put at the interface by hand. The potentials have no explicit long-range electrostatics. PET-MAD's energies favour large dipoles more than r²SCAN's do, so it probably exaggerates differences between layers. The slab's free faces can set its gap. The melt's height is fixed by an assumed volume for each oxide, which the added thickness mostly repeats.", "note": "This is one small glass. Its step scatters from glass to glass by 0.6 to 1.2 V, depending on the layer, so only the mean of many is a prediction. A state's shares are as our DFT code divides it among the atoms, and another division would give other shares.", "caution": "Some of these results are doubtful; see the notes after them.", "zero_of_the_shifts": "The blank only adds HfO₂ to HfO₂, which should shift nothing, yet its vacuum step lies 0.26 ± 0.05 V from that of the stack with no layer, for an unknown cause. So the zero of these shifts is unsure by about that much, and those from the blank were mostly more negative than the measured ones.", "threshold_shift_of_all_cells_V": {"mean": -0.888, "standard_error": 0.077, "cells": 127, "mean_from_the_stack_with_no_layer": -0.621}, "r2SCAN": {"vacuum_step_hafnia_less_silica_eV": -0.661, "slab_gap_eV": 4.376, "highest_filled_state_shares": {"O": 0.95, "Si": 0.02, "Hf": 0.01, "Sr": 0.02, "Pr": 0.0}, "lowest_empty_state_shares": {"O": 0.54, "Si": 0.06, "Hf": 0.03, "Sr": 0.32, "Pr": 0.04}, "threshold_shift_V": -0.883, "largest_force_left_eV_per_angstrom": 0.319, "dopants": {"Pr": {"effective_coordination_number": 5.72, "oxygen_bond_angstrom": 2.48, "share_of_its_oxygens_on_Si": 0.46, "share_of_its_oxygens_on_Hf": 0.77}, "Sr": {"effective_coordination_number": 5.21, "oxygen_bond_angstrom": 2.512, "share_of_its_oxygens_on_Si": 0.81, "share_of_its_oxygens_on_Hf": 0.31}}, "Si_O_Si_bridges": 41, "oxygens_on_one_Si": 14, "O_O_bonds": 0}, "structure_from_the_learned_potentials": {"cell_angstrom": [10.5, 10.5, 29.0], "elements": "O Si Si Si O O O Si O O O O O O O Si O O Si Si O O Si O O Si O O Si O Si O Si O Si O O O Si O O O O O Si Si O O O Si O O O O Si O O Si O O O O O Si O Si O Si Si Si O O O O O Hf O Hf O O Hf Hf Hf Hf Hf O O O Hf O O O O Hf O Hf O O O O O O O O O O O O O Hf O Hf Hf O Hf Hf O O O O Hf Hf O O O Hf O O Hf O Hf Hf Hf O O O Hf O O O O Hf O O O O Sr Sr O O Sr O O Sr O O Pr Sr Pr O Sr", "tags": "11101010011010101100010010001110100001111110111101101010100001010011101011112111111121212122222122121222122212212221111121112221112222112212212111111111111111111", "positions_angstrom": [[1.142, 5.308, 12.911], [5.95, 9.012, 10.338], [2.878, 8.362, 11.082], [6.634, 8.382, 7.451], [5.764, 2.251, 12.675], [3.826, 2.789, 8.766], [6.746, 7.811, 11.167], [9.465, 2.589, 8.218], [0.504, 2.255, 7.755], [6.132, 7.569, 14.597], [1.591, 8.381, 9.986], [0.215, 10.23, 7.712], [5.857, 0.184, 14.832], [9.564, 5.928, 6.031], [6.124, 10.466, 11.061], [0.152, 10.073, 6.077], [0.412, 2.429, 12.112], [6.61, 2.388, 10.205], [8.408, 1.641, 5.782], [4.251, 2.934, 7.226], [5.741, 6.997, 7.453], [3.652, 1.635, 13.991], [5.97, 5.375, 7.374], [7.142, 5.053, 6.31], [7.298, 4.671, 11.3], [5.689, 0.572, 6.044], [8.088, 7.968, 6.908], [10.138, 7.206, 8.342], [0.065, 1.514, 10.882], [3.014, 6.734, 11.503], [6.374, 4.017, 10.215], [8.391, 1.663, 7.417], [3.533, 3.405, 10.26], [6.766, 9.087, 8.893], [2.854, 0.858, 6.09], [1.548, 0.157, 5.417], [4.211, 0.313, 5.374], [1.292, 1.022, 9.921], [0.188, 7.539, 9.835], [8.031, 6.842, 16.258], [4.826, 4.316, 10.677], [8.147, 9.186, 12.722], [2.268, 4.363, 10.508], [4.683, 4.481, 6.927], [8.302, 7.836, 11.825], [4.371, 0.721, 15.212], [3.249, 10.126, 15.434], [9.499, 2.337, 9.85], [3.076, 2.492, 6.164], [6.602, 1.432, 11.531], [0.544, 6.111, 10.537], [6.43, 4.784, 8.809], [9.38, 8.09, 10.626], [9.149, 4.119, 7.822], [6.585, 6.322, 15.568], [2.651, 0.53, 7.7], [4.356, 8.647, 10.324], [9.586, 7.378, 6.808], [9.504, 0.503, 5.383], [8.792, 3.213, 5.383], [6.974, 1.133, 5.193], [3.485, 2.303, 11.465], [6.045, 9.573, 6.538], [4.203, 2.693, 12.89], [5.433, 1.809, 7.08], [8.686, 4.574, 6.328], [10.008, 0.098, 11.474], [8.987, 0.066, 12.753], [1.815, 5.615, 11.497], [1.196, 0.878, 8.334], [7.98, 1.332, 12.403], [10.424, 8.464, 5.911], [8.489, 5.157, 19.931], [6.708, 5.483, 18.26], [4.71, 1.91, 16.302], [8.417, 6.59, 18.404], [10.162, 1.265, 21.992], [3.138, 4.166, 19.757], [3.198, 5.442, 18.095], [4.898, 7.916, 20.089], [4.913, 1.441, 18.472], [10.144, 3.987, 19.63], [10.173, 9.098, 19.695], [6.598, 9.302, 19.628], [6.662, 5.044, 23.38], [10.078, 5.365, 17.955], [4.913, 8.996, 23.745], [4.963, 2.652, 20.146], [4.914, 7.628, 22.274], [8.676, 6.599, 12.748], [3.158, 3.794, 21.794], [6.662, 6.512, 21.986], [10.165, 3.794, 21.797], [10.162, 5.043, 23.383], [3.16, 1.265, 21.989], [8.26, 1.47, 18.32], [4.909, 3.747, 23.745], [1.415, 8.993, 23.746], [5.134, 6.165, 16.389], [10.161, 6.513, 21.99], [4.881, 10.417, 19.929], [1.414, 3.746, 23.757], [1.411, 0.936, 23.807], [8.412, 0.939, 23.806], [8.542, 10.333, 19.486], [8.408, 6.191, 23.804], [6.669, 3.792, 21.797], [4.913, 0.937, 23.799], [4.912, 5.196, 19.969], [4.912, 2.378, 22.273], [6.669, 9.041, 21.791], [1.583, 1.665, 18.186], [1.411, 7.628, 22.272], [1.411, 6.189, 23.804], [8.413, 7.63, 22.272], [1.374, 6.579, 18.154], [1.083, 10.411, 19.247], [1.345, 5.198, 19.761], [1.48, 2.666, 20.075], [1.446, 7.928, 20.074], [10.162, 10.29, 23.377], [3.114, 9.316, 19.548], [6.488, 0.166, 18.029], [6.671, 2.763, 18.119], [3.164, 6.514, 21.99], [6.664, 10.293, 23.376], [10.164, 9.042, 21.79], [1.607, 2.366, 16.292], [6.697, 4.061, 19.722], [8.375, 7.851, 20.101], [1.411, 2.38, 22.281], [8.414, 2.382, 22.279], [3.161, 10.289, 23.376], [8.417, 3.748, 23.756], [8.35, 2.652, 20.154], [10.105, 2.428, 18.268], [3.161, 5.042, 23.381], [6.666, 1.264, 21.986], [10.138, 7.938, 18.053], [4.914, 6.19, 23.807], [8.415, 8.996, 23.747], [4.945, 6.592, 18.453], [3.161, 9.041, 21.789], [1.597, 6.342, 16.154], [2.609, 9.217, 12.377], [8.381, 1.015, 16.419], [10.053, 6.053, 14.86], [6.988, 2.537, 15.158], [3.281, 2.898, 18.214], [3.207, 0.352, 18.163], [1.513, 0.48, 13.692], [3.206, 7.986, 18.028], [9.65, 0.092, 14.184], [3.522, 7.842, 15.391], [4.093, 4.134, 13.562], [6.94, 4.946, 14.791], [3.107, 3.929, 16.005], [9.569, 4.426, 11.66], [7.505, 9.468, 15.816], [6.614, 8.033, 18.084], [5.756, 5.887, 12.679]]}, "structure_after_r2SCAN": {"cell_angstrom": [10.5, 10.5, 29.0], "elements": "O Si Si Si O O O Si O O O O O O O Si O O Si Si O O Si O O Si O O Si O Si O Si O Si O O O Si O O O O O Si Si O O O Si O O O O Si O O Si O O O O O Si O Si O Si Si Si O O O O O Hf O Hf O O Hf Hf Hf Hf Hf O O O Hf O O O O Hf O Hf O O O O O O O O O O O O O Hf O Hf Hf O Hf Hf O O O O Hf Hf O O O Hf O O Hf O Hf Hf Hf O O O Hf O O O O Hf O O O O Sr Sr O O Sr O O Sr O O Pr Sr Pr O Sr", "tags": "11101010011010101100010010001110100001111110111101101010100001010011101011112111111121212122222122121222122212212221111121112221112222112212212111111111111111111", "positions_angstrom": [[1.225, 5.211, 12.876], [5.874, 8.983, 10.273], [2.878, 8.326, 11.007], [6.634, 8.382, 7.451], [5.517, 2.174, 12.598], [3.826, 2.789, 8.766], [6.674, 7.752, 11.037], [9.465, 2.589, 8.218], [0.504, 2.255, 7.755], [5.819, 7.856, 14.057], [1.551, 8.406, 9.976], [0.215, 10.23, 7.712], [5.24, 0.222, 14.827], [9.564, 5.928, 6.031], [5.944, 10.435, 10.996], [0.152, 10.073, 6.077], [0.299, 2.494, 12.103], [6.435, 2.374, 10.145], [8.408, 1.641, 5.782], [4.251, 2.934, 7.226], [5.741, 6.997, 7.453], [3.22, 1.674, 13.75], [5.97, 5.375, 7.374], [7.142, 5.053, 6.31], [7.172, 4.588, 11.357], [5.689, 0.572, 6.044], [8.088, 7.968, 6.908], [10.138, 7.206, 8.342], [0.022, 1.514, 10.897], [3.005, 6.684, 11.392], [6.284, 4.002, 10.206], [8.391, 1.663, 7.417], [3.436, 3.5, 10.165], [6.766, 9.087, 8.893], [2.854, 0.858, 6.09], [1.548, 0.157, 5.417], [4.211, 0.313, 5.374], [1.23, 0.997, 9.926], [0.14, 7.588, 9.834], [7.643, 7.462, 15.926], [4.73, 4.392, 10.595], [7.984, 9.191, 12.551], [2.153, 4.45, 10.307], [4.683, 4.481, 6.927], [8.213, 7.841, 11.703], [3.836, 0.973, 15.13], [2.599, 10.519, 15.466], [9.463, 2.328, 9.84], [3.076, 2.492, 6.164], [6.404, 1.405, 11.458], [0.45, 6.189, 10.606], [6.43, 4.784, 8.809], [9.304, 8.173, 10.535], [9.149, 4.119, 7.822], [6.253, 6.815, 15.22], [2.651, 0.53, 7.7], [4.3, 8.578, 10.158], [9.586, 7.378, 6.808], [9.504, 0.503, 5.383], [8.792, 3.213, 5.383], [6.974, 1.133, 5.193], [3.293, 2.413, 11.336], [6.045, 9.573, 6.538], [3.969, 2.701, 12.778], [5.433, 1.809, 7.08], [8.686, 4.574, 6.328], [9.94, 0.143, 11.55], [8.782, 0.066, 12.689], [1.767, 5.611, 11.435], [1.196, 0.878, 8.334], [7.798, 1.318, 12.283], [10.424, 8.464, 5.911], [8.133, 5.817, 19.587], [6.355, 6.126, 17.909], [4.251, 2.29, 16.029], [8.056, 7.219, 18.07], [9.8, 1.94, 21.627], [2.801, 4.805, 19.378], [2.882, 6.052, 17.716], [4.537, 8.577, 19.709], [4.542, 2.055, 18.164], [9.779, 4.661, 19.256], [9.811, 9.718, 19.32], [6.266, 9.954, 19.279], [6.3, 5.719, 23.015], [9.67, 5.97, 17.532], [4.552, 9.671, 23.38], [4.584, 3.333, 19.787], [4.552, 8.303, 21.909], [8.644, 6.619, 12.612], [2.796, 4.469, 21.43], [6.3, 7.187, 21.621], [9.804, 4.468, 21.432], [9.8, 5.718, 23.018], [2.798, 1.94, 21.624], [7.909, 2.126, 17.971], [4.547, 4.422, 23.38], [1.053, 9.668, 23.381], [4.779, 6.716, 16.01], [9.799, 7.188, 21.625], [4.567, 11.064, 19.623], [1.052, 4.421, 23.392], [1.049, 1.61, 23.442], [8.05, 1.614, 23.441], [8.183, 10.967, 19.111], [8.047, 6.866, 23.439], [6.307, 4.466, 21.432], [4.551, 1.612, 23.434], [4.554, 5.868, 19.604], [4.551, 3.053, 21.908], [6.308, 9.716, 21.426], [1.204, 2.327, 17.873], [1.05, 8.302, 21.907], [1.049, 6.864, 23.439], [8.051, 8.305, 21.907], [1.09, 7.22, 17.75], [0.545, 11.096, 18.739], [0.989, 5.865, 19.33], [1.125, 3.338, 19.718], [1.09, 8.624, 19.74], [9.8, 10.965, 23.012], [2.805, 9.892, 19.231], [6.152, 0.82, 17.709], [6.286, 3.401, 17.738], [2.802, 7.188, 21.625], [6.303, 10.968, 23.011], [9.802, 9.717, 21.425], [1.165, 2.976, 15.949], [6.326, 4.709, 19.349], [8.007, 8.502, 19.742], [1.05, 3.055, 21.916], [8.052, 3.057, 21.914], [2.799, 10.964, 23.011], [8.055, 4.422, 23.391], [7.972, 3.312, 19.782], [9.738, 3.115, 17.92], [2.799, 5.717, 23.016], [6.304, 1.939, 21.622], [9.789, 8.536, 17.679], [4.552, 6.865, 23.442], [8.054, 9.671, 23.382], [4.578, 7.226, 18.058], [2.8, 9.716, 21.424], [1.307, 6.733, 15.786], [2.747, 9.098, 12.368], [8.033, 1.681, 16.067], [9.569, 6.264, 14.899], [6.362, 3.058, 15.022], [2.923, 3.547, 17.82], [2.808, 1.004, 17.99], [0.837, 1.258, 14.237], [2.816, 8.562, 17.735], [9.227, 0.091, 14.212], [3.318, 8.429, 14.591], [4.046, 4.135, 13.518], [6.735, 5.375, 14.652], [2.704, 4.662, 15.629], [9.482, 4.47, 11.623], [7.182, 9.967, 15.686], [6.282, 8.691, 17.71], [5.517, 6.007, 12.462]]}, "notes_on_the_results": {"known_limit": "Where our DFT code holds a lanthanide's 4f shell in the core, it uses pslibrary's PAW files with an added f projector. That projector was set by agreement with VASP, so a repeat in VASP isn't wholly independent. "}, "run_times": ["melt and quench of 2 cells with the learned potential PET-MAD, 64 runs (161 atoms): 2,069 to 5,123 s each on 4 vCPUs (AMD EPYC, Intel Xeon).", "r²SCAN relaxation in our DFT code, 127 runs (161 atoms): 134 to 1,292 s each on 16 vCPUs (AMD EPYC, Intel Xeon).", "HSE06 single point in our DFT code, 4 runs (161 atoms): 418 to 782 s each on 16 vCPUs (AMD EPYC, Intel Xeon)."]}